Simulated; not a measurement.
{"formula": "CrSn2Se4", "space_group": "Pbam", "property": "a calculation that gave no result", "of": {"calculation": "magnetocrystalline anisotropy", "settings": {"functional": "r2SCAN", "self-consistent": false}}, "method": {"name": "magnetocrystalline anisotropy, for the crystal as relaxed in r²SCAN", "program": "dft"}, "notes": ["The remaining notes are on the crystal's structure and ground state.", "Without a U, r²SCAN can turn an insulating sulfide or selenide with moments into a metal, as r²SCAN did GaV₄S₈ in our tests, though most such metals had no gap in HSE06 either.", "r²SCAN can give a metal moments that are too large, or that the real one lacks, and can choose the wrong order."], "structure": {"cell": {"a": 7.295, "b": 12.659, "c": 3.882}, "sites": [["Cr", "2a", 0, 0, 0], ["Sn", "4h", 0.1382, 0.3512, 0.5], ["Se", "4g", 0.1133, 0.8102, 0], ["Se", "4h", 0.2182, 0.0504, 0.5]], "relaxed_in": "r²SCAN", "starting_structure": "a calculated one from the Alexandria database"}, "ground_state": {"method": "r²SCAN", "program": "dft", "energy_above_hull_meV_per_atom": 77, "magnetic_order": "ferromagnetic"}, "notes_on_the_results": {"notes": ["The anisotropy is not settled, since the spins' response to spin–orbit coupling comes out unstable. An unstable response may be the method's fault, or the calculated collinear order may be no minimum."]}, "run_times": {"this_calculation": ["r²SCAN single point with force-theorem magnetic anisotropy, stopped by an error, 3 runs (14 atoms, 150 k-points, spin-polarised): 70 s to 2.2 min each on 16 vCPUs (AMD EPYC), summing to 5.0 min."]}}